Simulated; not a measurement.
{"formula": "Mg30CoAlO32", "space_group": "P4/mmm", "property": "refractive index and optical absorption", "method": {"name": "r²SCAN+U by independent particles, moved to HSE06's gap, without excitons, local fields, phonons or spin–orbit coupling", "program": "dft", "known_error": "We have no test on magnets, and in our tests on 54 other crystals with direct gaps over 1.2 eV, it missed the refractive index measured below the gap by 3% on average."}, "notes": ["In a magnet one shift for all transitions is crude, and those within an ion's own shell, which colour many such crystals, are missing.", "The onsets share the error of HSE06's gap. In our tests on 44 magnetic insulators of 3d metals, HSE06 missed the measured gap, mostly an edge of absorption, by 0.7 eV on average, and was usually too wide.", "The remaining notes are on the crystal's structure and ground state.", "In our tests on oxides, the gap in r²SCAN with a U missed measured ones by 0.5 eV on average, and was about as often too wide as too narrow.", "r²SCAN+U can choose the wrong magnetic order, or give one to a crystal that really has none."], "caution": "The crystal's structure or ground state is in some doubt; see the notes after the results.", "structure": {"cell": {"a": 8.399, "c": 8.409}, "sites": [["Mg", "1a", 0, 0, 0], ["Mg", "1b", 0, 0, 0.5], ["Mg", "2e", 0, 0.5, 0.5], ["Mg", "2f", 0, 0.5, 0], ["Mg", "4j", 0.2521, 0.2521, 0], ["Mg", "4k", 0.2499, 0.2499, 0.5], ["Mg", "8s", 0.2503, 0, 0.2488], ["Mg", "8t", 0.2518, 0.5, 0.2463], ["Co", "1c", 0.5, 0.5, 0], ["Al", "1d", 0.5, 0.5, 0.5], ["O", "2g", 0, 0, 0.2515], ["O", "2h", 0.5, 0.5, 0.2773], ["O", "4i", 0, 0.5, 0.2542], ["O", "4l", 0.2489, 0, 0], ["O", "4m", 0.2516, 0, 0.5], ["O", "4n", 0.2399, 0.5, 0], ["O", "4o", 0.2621, 0.5, 0.5], ["O", "8r", 0.2506, 0.2506, 0.2506]], "relaxed_in": "r²SCAN+U (U = 2.3 eV on Co)", "starting_structure": "a calculated one from the Materials Project"}, "values": {"refractive_index_at_long_wavelengths": 1.72, "electronic_permittivity": 2.97, "refractive_index_at_589_nm": 1.74, "birefringence_at_long_wavelengths": 0.001, "birefringence_at_589_nm": 0.001, "abbe_number": null, "onset_of_direct_absorption_at_1_per_μm_eV": 5.91, "onset_above_band_gap_eV": 3.28, "onset_of_direct_absorption_at_10_per_μm_eV": 6.37, "direct_absorption_at_589_nm_per_μm": 0, "efficiency_of_an_ideal_solar_cell_0.5_μm_thick_by_direct_absorption_percent": 0.0}, "ground_state": {"method": "r²SCAN+U", "program": "dft", "energy_above_hull_meV_per_atom": 27, "magnetic_order": "ferromagnetic", "kind_of_order_is_decided_in_this_method": false}, "notes_on_the_results": {"notes": ["Every transition is moved up by 0.39 eV, which makes the least direct gap 2.65 eV, as in HSE06. That is also its band gap, to within 0.02 eV. The calculated cell is nearly 32 copies of a smaller one, whose bands it folds together, so the least direct gap here may be an indirect gap of that smaller cell.", "The transition across r²SCAN+U's least direct gap, at Γ in this cell's folded zone, is forbidden or nearly so: its Kane energy 2|p|²/m is under 0.01 eV. No transition at that point up to 3.0 eV higher has a mean Kane energy of 1 eV.", "Direct absorption that is under 1 per μm, but can still matter in a thick piece, begins at the least direct gap of 2.65 eV.", "The polarisations' onsets lie close together: their spread, from where one reaches 1 per μm to where all do, is 0.05 eV.", "The mean index rises by 0.0131 from 656 to 486 nm, for an Abbe number of 56.9, which doesn't count, since the crystal absorbs at or near those wavelengths.", "Sunlight (AM1.5G) offers 4.7 mA/cm² above the band gap of 2.63 eV, of which a film 500 nm thick on a mirror, with no reflection at its front, absorbs 0.0. With only the radiative loss of a perfect absorber with that gap, a film's efficiency would be 0.0%.", "The remaining notes are on the crystal's structure and ground state.", "The lowest calculated mixture of competing phases rests on the fitted energy of Co, with which that metal's compounds are usually off by 0.1 eV for each of its atoms, and seldom by over 0.3. Alloys and other metal-rich compounds of Co are left out in r²SCAN+U, and one of them might lower the mixture.", "The magnetic order is undecided, since the lowest states are too close to rank with confidence. The spins lie 8.4 Å or more apart and hardly couple, so they would be paramagnetic at all but the lowest temperatures."]}, "run_times": {"this_property": ["HSE06 single point with band energies (64 atoms, 8 k-points, bands at 4 k-points, spin-polarised): 47 s on 32 vCPUs (AMD EPYC).", "PBEsol+U single point (64 atoms, 4 k-points, spin-polarised): 34 s on 4 vCPUs (AMD EPYC 7R43).", "HSE06 single point (64 atoms, 8 k-points, spin-polarised): 45 s on 16 vCPUs (AMD EPYC).", "r²SCAN+U single point with independent-particle optics (64 atoms, 128 k-points, 410 bands, k·p interpolation between the k-points, spin-polarised): 4.9 min on 16 vCPUs (Intel Xeon).", "r²SCAN+U single point with independent-particle optics (64 atoms, 128 k-points, 1 k-point for the optics, 87 empty bands, spin-polarised): 3.5 min on 16 vCPUs (Intel Xeon).", "Together these used 2.9 vCPU-hours."]}}